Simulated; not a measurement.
{"formula": "Fe2Ni", "space_group": "P-3m1", "property": "magnetic ground state among collinear orders", "method": {"name": "r²SCAN", "program": "dft", "known_error": "On metals of V to Ni other than oxides and halides in our tests, it told rightly whether a magnet has a net moment or is an antiferromagnet in 82 of 96, made strong magnets' net moments 14% too large on average, and gave moments to 13 of 22 that have no magnetic order. Its competing phases and elements may have used any of our builds. Put on one zero, their energies agreed within 0.13 meV per atom in nine of ten, but about one magnetic run in fifty ended in another state."}, "notes": ["The moments are spins alone, and a site's is that within a sphere whose radius is about 0.4 of its atom's shortest bond.", "Moments that are too large can reverse the polarisation's sign, as they do in iron.", "r²SCAN puts the magnetic metals Cr, Fe and Co too low in energy beside many of their compounds, so one that has been made can seem unstable, most of all where that element is among its competing phases.", "In our tests r²SCAN made most magnetic metals' net moments too large, a few by over half. A weak moment can be several times too large, and even a large one may not be real."], "caution": "Some of these results are doubtful; see the notes after them.", "structure": {"cell": {"a": 2.538, "c": 6.198}, "sites": [["Fe", "2d", "1/3", "2/3", 0.3278], ["Ni", "1a", 0, 0, 0]], "relaxed_in": "r²SCAN", "starting_structure": "a calculated one from the Materials Project"}, "values": {"magnetic_order": "ferromagnetic", "kind_of_order_is_decided_in_this_method": true, "net_moment_μB_per_formula_unit": 6.35, "magnetisation_T": 2.14, "site_moments_μB": {"Fe": 2.92, "Ni": 0.8}, "spin_polarisation_at_fermi_level_percent": -72, "list_of_orders": [{"order": "parallel spins", "energy_meV_per_magnetic_atom": 0}, {"order": "spins opposed in none of the Fe–Fe pairs at 2.54 Å, none at 2.59 Å and all at 4.32 Å", "energy_meV_per_magnetic_atom": 59}, {"order": "spins opposed in 1/3 of the Fe–Fe pairs at 2.54 Å, 1/6 at 2.59 Å and 1/3 at 4.32 Å", "energy_meV_per_magnetic_atom": 119}, {"order": "spins opposed in none of the Fe–Fe pairs at 2.54 Å, all at 2.59 Å and none at 4.32 Å", "energy_meV_per_magnetic_atom": 125}]}, "ground_state": {"method": "r²SCAN", "program": "dft", "energy_above_hull_meV_per_atom": 103}, "notes_on_the_results": {"notes": ["By their coarse meshes of k-points, the list's energies can be several meV off.", "The polarisation is averaged over about 0.1 eV, and is negative since it favours the minority spin.", "Another structure of this formula, one from Alexandria in space group Cmcm, lies 65 meV per atom below the crystal.", "This is the lowest state found from 12 collinear starts. The list's distances and energies, per Fe or Ni atom, are from rougher runs with fewer k-points, on the structure relaxed from parallel spins. With the two compared states relaxed and with the full k-points, the best other state lies 58 meV per Fe or Ni atom higher. The list leaves out further states, from +174 up."]}}